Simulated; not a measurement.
{"formula": "Y5Bi2Sb2", "space_group": "Cmce", "property": "magnetic ground state among collinear orders", "method": {"name": "r²SCAN+rVV10", "program": "dft", "known_error": "On metals with no moment on V to Ni or in an f shell in our tests, it told rightly whether a magnet has a net moment or is an antiferromagnet in 4 of 7, gave moments to 7 of 18 that have no magnetic order, and made weak magnets' moments several times too large. Its competing phases and elements may have used any of our builds. Put on one zero, their energies agreed within 0.13 meV per atom in nine of ten, but about one magnetic run in fifty ended in another state."}, "notes": ["The moments are spins alone, and a site's is that within a sphere whose radius is about 0.4 of its atom's shortest bond.", "A label such as Y1 counts that element's sites, in the structure's order.", "The values with spin–orbit coupling rest on a further run, with no atom moved and the spins started along c. All the others leave it out.", "The polarisation is averaged over about 0.1 eV."], "caution": "Some of these results are doubtful; see the notes after them.", "values": {"magnetic_order": "ferromagnetic", "kind_of_order_is_decided_in_this_method": true, "net_moment_μB_per_formula_unit": 2.5, "magnetisation_T": 0.11, "site_moments_μB": {"Y1": 0.31, "Y2": 0.23, "Bi": -0.04, "Sb": -0.04}, "spin_polarisation_at_fermi_level_percent": 3, "with_spin_orbit": {"sizes_of_spin_moments_μB": {"Y": 0.24}, "net_spin_moment_μB_per_formula_unit": 2.44}, "without_it_on_the_same_k_points": {"sizes_of_spin_moments_μB": {"Y": 0.23}, "net_spin_moment_μB_per_formula_unit": 2.37}, "list_of_orders": [{"order": "parallel spins", "energy_meV_per_magnetic_atom": 0}, {"order": "spins opposed in half of the Y1–Y1 pairs at 5.81 Å (0.2 μB on only 3/5 of the Y)", "energy_meV_per_magnetic_atom": 14.2}, {"order": "no moments", "energy_meV_per_magnetic_atom": 16.5}]}, "structure": {"cell": {"a": 15.389, "b": 8.211, "c": 8.211}, "sites": [["Y", "4a", 0, 0, 0], ["Y", "16g", 0.1335, 0.1584, 0.34], ["Bi", "8d", 0.2019, 0, 0], ["Sb", "8f", 0, 0.1444, 0.6429]], "relaxed_in": "r²SCAN+rVV10", "starting_structure": "a calculated one from the Alexandria database"}, "ground_state": {"method": "r²SCAN+rVV10", "program": "dft", "energy_above_hull_meV_per_atom": 45}, "notes_on_the_results": {"notes": ["By their coarse meshes of k-points, the list's energies can be several meV off.", "DFT often gives a metal weak moments that the real one lacks, so this one's may not be real.", "This is the lowest state found from 12 collinear starts. The list's distances and energies, per Y, are from rougher runs with fewer k-points, on the structure relaxed from parallel spins. With the two compared states relaxed and with the full k-points, the best other state lies 13.4 meV per Y higher.", "It isn't a half-metal: the minority spin has a gap of 0.14 eV, but the Fermi level lies 0.22 eV above it."]}}